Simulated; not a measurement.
{"formula": "In3Ta3O6(BO3)2", "space_group": "P-62m", "property": "spin–orbit splittings at the band edges", "method": {"name": "r²SCAN with spin–orbit coupling", "program": "dft", "known_error": "In our tests on 11 semiconductors with no atom heavier than tellurium, r²SCAN's split-off energies were typically 5% under the measured ones (in Carrier and Wei, arXiv:cond-mat/0403409), while its gaps are usually too narrow, and its spin splittings have had only one test against measurement (Sakano et al., arXiv:1205.3005)."}, "notes": ["The bands, and so the gap, were made self-consistent with spin–orbit coupling, with no atom moved.", "The remaining notes are on the crystal's structure and ground state.", "The gap in r²SCAN is typically 20 to 30% too narrow, by our tests."], "values": {"r²SCAN_gap_without_the_coupling_eV": 1.63, "r²SCAN_gap_with_the_coupling_eV": 1.6, "valence_top_at": "A", "conduction_bottom_at": "Γ", "valence_spin_splitting_meV": 0, "valence_spin_splitting_coefficient_α_eV_Å": "under 0.05", "conduction_spin_splitting_meV": 0, "conduction_spin_splitting_coefficient_α_eV_Å": "under 0.05"}, "structure": {"cell": {"a": 8.85, "c": 3.94}, "sites": [["In", "3f", 0.393, 0, 0], ["Ta", "3g", 0.7522, 0, 0.5], ["B", "2d", "1/3", "2/3", 0.5], ["O", "3f", 0.7414, 0, 0], ["O", "3g", 0.1772, 0, 0.5], ["O", "6k", 0.1917, 0.6909, 0.5]], "relaxed_in": "r²SCAN", "starting_structure": "a calculated one from the Open Quantum Materials Database"}, "ground_state": {"method": "r²SCAN", "program": "dft", "energy_above_hull_meV_per_atom": 117, "magnetic_order": "none"}, "notes_on_the_results": {"notes": ["Without the coupling, neither edge is a threefold level that lies clear of the other bands, so no split-off energy is given.", "Spins at the valence edge: the band's two branches lie within 1 meV of each other. Near A they have no splitting that is linear in k, or one with a coefficient under 0.05 eV Å.", "Spins at the conduction edge: the band's two branches lie within 1 meV of each other. Near Γ they have no splitting that is linear in k, or one with a coefficient under 0.05 eV Å."]}, "run_times": {"this_property": ["r²SCAN+SOC single point with band energies (20 atoms, 54 k-points, with a search for the band edges over many further k-points): 38 s on 16 vCPUs (AMD EPYC)."]}}